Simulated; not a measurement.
{"formula": "Mg2ZrNi9", "space_group": "R-3m", "property": "orbital make-up of the electronic states", "method": {"name": "r²SCAN, with Löwdin's projections of the states", "program": "our DFT code", "known_error": "In our tests on 61 crystals, our DFT code and VASP agreed within 0.05 eV on a centre and 1 point on a share nine times in ten, but another choice of orbitals often changes a share by 10 to 60% of itself, and typically moves a centre by 0.1 eV, or by 0.3 for an early metal's d and 0.7 for a metal's p."}, "notes": ["Our DFT code projects the states on free atoms' orbitals, made orthogonal by Löwdin's method, and our own script averages over energy, so counts and shares are approximate.", "A shell's centre is the mean energy of the middle 80% of its filled states, over all its element's atoms, and its marks are the means around their 10% and 90% points. Its count includes its share of the bonds, so a formally empty shell has one too.", "Energies are from the Fermi level, and states are counted down to −12 eV, or −17 for Zr 4d. A shell may have gaps between its marks, so its centre is a mean and needn't be a level. Weight in a distant band can pull a mark far out, and the centre too.", "Densities of states are of both spins, and are converged to about 5%, except beside narrow peaks and in dips. Those at the Fermi level are averaged over about 0.1 eV, so beside a steep edge they take in its tail.", "The rest of the states lies in shells that aren't named, such as most elements' outer s, or in no orbital, as between the atoms. Most metals' empty p shells aren't projected on, so their neighbours' counts and shares take in part of that weight."], "caution": "The crystal's structure or ground state is in some doubt; see the notes after the results.", "structure": {"cell": {"a": 4.735, "c": 23.37}, "sites": [["Mg", "6c", 0, 0, 0.1431], ["Zr", "3a", 0, 0, 0], ["Ni", "3b", 0, 0, 0.5], ["Ni", "6c", 0, 0, 0.334], ["Ni", "18h", 0.1655, 0.8345, 0.2498]], "relaxed_in": "r²SCAN", "starting_structure": "a calculated one from the Alexandria database"}, "values": {"filled_shells": {"Zr 4d": {"electrons_per_atom": 3.1, "centre_eV": -2.86, "lower_mark_eV": -5.0, "upper_mark_eV": -0.7}, "Ni 3d": {"electrons_per_atom": 8.9, "centre_eV": -2.08, "lower_mark_eV": -3.8, "upper_mark_eV": -0.6}}, "states_at_the_fermi_level_per_eV_per_atom": 0.75, "mean_states_per_eV_per_atom_in_ranges_from_the_fermi_level": {"−1.5 to 0 eV": 1.76, "−0.3 to 0 eV": 0.79, "0 to 0.3 eV": 0.82, "0 to 1.5 eV": 0.61}, "shares_at_the_fermi_level_percent": {"Ni 3d": 77, "Zr 4d": 7, "the rest": 16}, "states_at_the_fermi_level_per_eV_per_atom_of_its_element": {"Zr 4d": 0.63, "Ni 3d": 0.77}}, "ground_state": {"method": "r²SCAN", "program": "our DFT code", "energy_above_hull_meV_per_atom": 10, "magnetic_order": "ferromagnetic"}, "notes_on_the_results": {"notes": ["Within 1.5 eV of the Fermi level the density of states, per eV and atom and averaged over about 0.1 eV, is highest (2.62) at −1.10 eV. Within 1.5 eV of the Fermi level it is lowest (0.48) at the upper end of that range.", "The remaining notes are on the crystal's structure and ground state.", "DFT often gives a metal weak moments that the real one lacks, so this one's may not be real."]}, "run_times": {"this_property": ["Our DFT code, r²SCAN single point with density of states (12 atoms, 9×9×9 k-mesh, 16×16×16 k-mesh for the density of states, spin-polarised): 79 s on 16 vCPUs (AMD EPYC)."]}}